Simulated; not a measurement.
{"formula": "C14H14Cl2N4Zn", "space_group": "P2_1", "property": "doping limits", "method": {"name": "r²SCAN+rVV10 supercells of the charged native defects, at one k-point, corrected for their size, and set against HSE06's band edges", "program": "VASP 6.6.1, with our DFT code for the band edges and the permittivity, and pydefect 0.10.1 for the correction", "known_error": "Where two crystals' limits differed by 0.75 eV or more, the one with the lower value had reached the higher measured carrier density in 26 of 26 p-type pairs, mostly against three oxides, and 36 of 47 n-type ones, and in wide gaps the limits can be too hopeful by 0.7 eV or more."}, "notes": ["A limit is the Fermi level at which the first of these native defects costs nothing, and says nothing of whether a dopant dissolves or is shallow. The growth may be as rich in Cl as the element is at 0 K, and isn't limited by the hot gas.", "The remaining notes are on the crystal's structure and ground state.", "The gap in r²SCAN+rVV10 is typically 20 to 30% too narrow, by our tests."], "caution": "Some of these results are doubtful; see the notes after them.", "values": {"host_band_gap_eV": 5.28, "p_type_limit_above_valence_band_eV": 1.67, "n_type_limit_below_conduction_band_eV": 2.21, "growth_for_these_limits": "the one that needs the least gas", "are_only_lower_bounds": true}, "structure": {"cell": {"a": 7.494, "b": 10.89, "c": 8.915, "beta": 96.53}, "sites": [["Zn", "2a", 0.1918, -0.0004, 0.2996], ["C", "2a", 0.0547, 0.279, 0.7532], ["C", "2a", 0.1445, 0.4775, 0.231], ["C", "2a", 0.1459, 0.5524, 0.9638], ["C", "2a", 0.1966, 0.489, 0.3849], ["C", "2a", 0.1981, 0.2351, 0.8521], ["C", "2a", 0.2101, 0.5586, 0.1296], ["C", "2a", 0.2469, 0.3323, 0.9476], ["C", "2a", 0.2565, 0.9563, 0.6284], ["C", "2a", 0.3122, 0.5824, 0.439], ["C", "2a", 0.3273, 0.6519, 0.1844], ["C", "2a", 0.3567, 0.8917, 0.7437], ["C", "2a", 0.3773, 0.6649, 0.3389], ["C", "2a", 0.4642, 0.814, 0.6701], ["C", "2a", 0.4993, 0.7681, 0.3993], ["N", "2a", 0.0173, 0.3952, 0.7871], ["N", "2a", 0.1361, 0.4266, 0.9069], ["N", "2a", 0.2977, 0.9198, 0.4933], ["N", "2a", 0.4265, 0.8333, 0.521], ["H", "2a", 0.0234, 0.7336, 0.3399], ["H", "2a", 0.0103, 0.5907, 0.9422], ["H", "2a", 0.0536, 0.404, 0.1908], ["H", "2a", 0.1459, 0.4246, 0.4624], ["H", "2a", 0.1576, 0.0275, 0.6334], ["H", "2a", 0.2329, 0.6058, 0.898], ["H", "2a", 0.2588, 0.1453, 0.8568], ["H", "2a", 0.3498, 0.5916, 0.5597], ["H", "2a", 0.353, 0.9025, 0.8636], ["H", "2a", 0.3508, 0.3415, 0.0406], ["H", "2a", 0.3772, 0.7167, 0.1064], ["H", "2a", 0.3694, 0.2335, 0.5529], ["H", "2a", 0.4352, 0.2473, 0.2887], ["H", "2a", 0.4805, 0.3343, 0.689], ["Cl", "2a", 0.0778, 0.1775, 0.3696], ["Cl", "2a", 0.3943, 0.0206, 0.1349]], "relaxed_in": "r²SCAN+rVV10", "starting_structure": "a measured one from the Crystallography Open Database"}, "ground_state": {"method": "r²SCAN+rVV10", "program": "our DFT code", "energy_above_hull_meV_per_atom": 222, "magnetic_order": "none"}, "notes_on_the_results": {"notes": ["The limits are from vacancies of Zn, C, N, H and Cl; the vacancy of a whole C₁₄N₄H₁₄ group; interstitial Zn, C, N, H and Cl; the antisites Zn on C, Zn on N, Zn on H, Zn on Cl, C on Zn, C on N, C on H, C on Cl, N on Zn, N on C, N on H, N on Cl, H on Zn, H on C, H on N, H on Cl, Cl on Zn, Cl on C, Cl on N and Cl on H. Of the sites of C, N and H, only three each were calculated. Net charges are in brackets, with any spin. The elements' usual charges are no guide here, so each is taken with its electrons paired at growing charges of both signs, up to one that is too great for it, and beyond 4 only as far as its ions' full charges lead. Unpaired electrons are tried where one of those states has a level for them. A listed state needn't be the defect's stable one anywhere in the gap, and at a high charge may include carriers that the host traps beside it. A defect that rebuilds its bonds in a way that wasn't calculated may cost less, which would make a limit too hopeful. No group was calculated as an interstitial. The supercell has 140 atoms, and its images lie 11.0 Å apart. There, at one mean-value k-point, away from Γ, VASP relaxed 588 defect structures with PBEsol, and then, with r²SCAN+rVV10, each defect's best at each charge that it held. A relaxation stops, often at its first step in the second functional, once it is predicted to gain under 4 meV more in the first or 8 meV in the second, and that gain is counted. One that runs out of steps may have up to 50 meV left. The size correction (after Kumagai and Oba) uses a static permittivity of 3.5 to 4.1 by axis.", "Aligned by the mean electrostatic potential, HSE06's valence-band top lies 0.41 eV below r²SCAN+rVV10's, and its conduction-band bottom 0.42 eV above r²SCAN+rVV10's, whose gap is 4.45 eV with the supercell's settings. The chemical potentials are bounded by the crystal's competing phases, calculated in our DFT code with r²SCAN+rVV10 at 0 K, and by H₂ and N₂ at 1000 K and 1 bar, with free energies from CODATA and the NIST-JANAF tables. Any lower form of its own formula is ignored. These energies put the crystal 222 meV per atom above its competing phases of other formulas, so it is taken as level with them, which narrows the chemical potentials' range or fixes them. No growth is in equilibrium with so unstable a crystal. Its own atoms' chemical potentials are on average 0.22 eV higher than those that are used, and one element's may be many times that, which could shift a limit either way.", "p-type limit: 1.67 eV, counted from the valence-band top into the gap. With the Fermi level there, the Cl vacancy (+) costs nothing. This is with chemical potentials, counted from the elements at 0 K, of −0.66 eV for Zn, 0.00 eV for C, −0.53 eV for N, −0.32 eV for H and −2.42 eV for Cl, in equilibrium with elemental C, solid CH₄ from the Materials Project, solid NH₄Cl from the Materials Project, solid Zn₂(NH₃)₂(NH₂)₃Cl from OQMD and solid Zn(NH₃)₂Cl₂ (structure by analogy). By these energies the crystal can't form from H₂ and N₂ at 1000 K and 1 bar (−0.71 eV for H and −1.03 eV for N), so the growth that needs the least of those gases is taken, whether or not it is the best. For p-type doping it is usually the worst. The limit depends on how stable solid Zn₂(NH₃)₂(NH₂)₃Cl and solid Zn(NH₃)₂Cl₂ really are, for which only a predicted structure was used.", "In that growth, with the Fermi level at the valence-band top, the formation energies, in the order in which the donors would pin it, are −1.67 eV for the Cl vacancy (+), −1.51 eV for N on C (+), −0.67 eV for interstitial H (+), −0.48 eV for Zn on H (+), −0.64 eV for interstitial Zn (2+), 0.02 eV for Zn on C (2+), 0.02 eV for Zn on Cl (+), 0.35 eV for Zn on H (2+, spin 1/2), 0.27 eV for the H vacancy (+), 0.33 eV for the N vacancy (+), 0.43 eV for C on N (+), 1.39 eV for Zn on H (3+), 0.70 eV for H on C (+), 1.03 eV for interstitial Zn (+, spin 1/2), 3.41 eV for C on H (3+), 2.75 eV for C on H (2+, spin 1/2), 1.42 eV for interstitial N (+), 3.17 eV for C on Zn (2+), 3.55 eV for N on Cl (2+, spin 1), 1.87 eV for interstitial Cl (+), 3.98 eV for interstitial C (2+), 2.10 eV for Zn on N (+), 4.22 eV for N on H (2+), 3.19 eV for C on H (+), 3.22 eV for N on H (+, spin 1/2), 3.88 eV for C on Zn (+, spin 1/2), 4.04 eV for interstitial C (+, spin 1/2), 4.06 eV for Cl on C (+), 4.76 eV for C on Cl (+), 5.03 eV for the Zn vacancy (+, spin 1/2) and 6.14 eV for N on Zn (+). Where a defect costs more at a greater charge, by these energies it never takes that charge with the Fermi level in the gap. For the C vacancy (2+), the N vacancy (3+), a lower form of interstitial C (2+), a lower form of interstitial H (+), Zn on C (4+), a lower form of Zn on N (+), Zn on Cl (3+), a lower form of C on Cl (+), C on Cl (3+), a lower form of N on H (2+), H on Zn (+), a lower form of H on C (+), H on C (3+), H on N (2+), a lower form of Cl on C (+), Cl on C (3+) and Cl on N (2+) there is only a rough estimate from PBEsol, by which each would pin the Fermi level later. Around the Cl vacancy (+), its nearest Zn (at first 2.24 Å away) moves about 0.65 Å outwards, and its nearest H (at first 2.65 Å away) moves about 0.05 Å outwards.", "n-type limit: 2.21 eV, counted from the conduction-band bottom into the gap. With the Fermi level there, C on N (−) costs nothing. This is in the same growth. The limit depends on how stable solid Zn₂(NH₃)₂(NH₂)₃Cl and solid Zn(NH₃)₂Cl₂ really are, for which only a predicted structure was used.", "In that growth, with the Fermi level at the conduction-band bottom, the formation energies, in the order in which the acceptors would pin it, are −2.21 eV for C on N (−), −1.29 eV for N on C (−), −0.64 eV for the N vacancy (−), −0.42 eV for H on Zn (−), −0.80 eV for the Zn vacancy (2−), −0.39 eV for H on N (−, spin 1/2), −0.14 eV for interstitial H (−), −0.25 eV for H on N (2−), −0.08 eV for the H vacancy (−), 0.15 eV for H on C (−), 0.94 eV for Zn on N (2−, spin 1/2), 1.01 eV for Cl on H (2−), 0.59 eV for Zn on N (−), 0.77 eV for the Cl vacancy (−), 1.84 eV for N on H (2−), 3.01 eV for Zn on N (3−), 1.14 eV for Zn on H (−), 3.02 eV for Zn on C (2−), 4.53 eV for C on H (3−), 1.58 eV for Cl on H (−, spin 1/2), 1.60 eV for N on H (−, spin 1/2), 1.71 eV for the Zn vacancy (−, spin 1/2), 1.89 eV for interstitial N (−), 2.25 eV for C on H (−), 4.81 eV for C on Zn (2−), 5.12 eV for interstitial C (2−), 2.58 eV for Zn on Cl (−), 2.63 eV for Zn on C (−, spin 1/2), 3.27 eV for Cl on Zn (−), 3.31 eV for Cl on C (−), 3.92 eV for interstitial C (−, spin 1/2), 4.46 eV for C on Zn (−, spin 1/2) and 4.55 eV for C on Cl (−, spin 1). Where a defect costs more at a greater charge, by these energies it never takes that charge with the Fermi level in the gap. For the C vacancy (2−), a lower form of interstitial C (2−), interstitial N (3−), interstitial Cl (−), a lower form of Zn on C (2−), a lower form of C on Zn (2−), a lower form of C on H (−), a lower form of C on H (3−), a lower form of C on Cl (−, spin 1), C on Cl (3−), N on Zn (−), N on Zn (3−), a lower form of N on H (2−), N on Cl (2−), a lower form of H on C (−), Cl on Zn (3−), Cl on Zn (2−), a lower form of Cl on C (−), Cl on C (3−) and Cl on N (2−) there is only a rough estimate from PBEsol, by which each would pin the Fermi level later. C on N (−) has 1 N at 1.37 Å and 2 C at 1.39 to 1.50 Å, where N had 2 C at 1.34 to 1.46 Å and 1 N at 1.35 Å.", "HSE06 often falls short in a gap this wide. DD-RSH-CAM, a hybrid whose exact exchange follows the crystal's screening in r²SCAN, puts the band edges 7.0 eV apart, by our DFT code and without spin–orbit coupling. With its edges in place of HSE06's, the same defects would give a p-type limit of 2.53 eV and an n-type limit of 3.07 eV. In our tests on four oxides and nitrides, published n-type limits lay within about 0.2 eV of DD-RSH-CAM's, and three p-type ones between the two hybrids'.", "The Zn vacancy (2+), the C vacancy (4+), the C vacancy (3+), the H vacancy (3+), the H vacancy (2+), the Cl vacancy (3+), the Cl vacancy (2+), the C₁₄N₄H₁₄ vacancy (2+), interstitial Zn (4+), interstitial Zn (3+), interstitial C (4+), interstitial C (3+), interstitial N (3+), interstitial N (2+), interstitial H (3+), interstitial H (2+), interstitial Cl (3+), interstitial Cl (2+), Zn on N (3+), Zn on N (2+), C on Zn (4+), C on Zn (3+), C on N (3+), C on N (2+), C on Cl (5+), N on Zn (3+), N on Zn (2+), N on C (3+), N on C (2+), N on H (4+), N on H (3+), N on Cl (4+), H on Zn (3+), H on Zn (2+), H on N (4+), H on N (3+), H on Cl (2+), H on Cl (+), Cl on Zn (+), Cl on N (4+), Cl on N (3+), Cl on H (2+) and Cl on H (+) are left out, since each doesn't hold that charge here, and takes electrons from the valence band or from distant atoms. The Zn vacancy (4−), the Zn vacancy (3−), the C vacancy (4−), the C vacancy (3−), the N vacancy (3−), the N vacancy (2−), the H vacancy (3−), the H vacancy (2−), the Cl vacancy (3−), the Cl vacancy (2−), the C₁₄N₄H₁₄ vacancy (2−), interstitial Zn (2−), interstitial Zn (−), interstitial C (4−), interstitial C (3−), interstitial H (3−), interstitial H (2−), interstitial Cl (3−), interstitial Cl (2−), Zn on C (4−), Zn on C (3−), Zn on H (3−), Zn on H (2−), Zn on Cl (3−), Zn on Cl (2−), C on Zn (4−), C on N (3−), C on N (2−), N on Zn (5−), N on Zn (4−), N on C (3−), N on C (2−), N on H (4−), N on H (3−), N on Cl (4−), N on Cl (3−), H on Zn (3−), H on Zn (2−), H on C (3−), H on C (2−), H on N (4−), H on N (3−), H on Cl (2−), H on Cl (−), Cl on C (5−), Cl on C (4−), Cl on N (4−), Cl on N (3−), Cl on H (4−) and Cl on H (3−) are left out, since each doesn't hold that charge here, and gives electrons to the conduction band or to distant atoms. Zn on C (+), C on Cl (2+), C on Zn (3−), C on H (2−) and C on Cl (2−) are left out, since each gave no energy, so a limit may in truth lie deeper in the gap. Whether a defect holds a charge was tested only in PBEsol or r²SCAN, so a state that is left out might be held with the Fermi level between r²SCAN's band edge and HSE06's. One of the runs for each of the C vacancy (4+), Zn on C (4+), Zn on N (3+), C on N (+), C on Cl (+), C on Cl (3+), N on H (2+), N on H (4+), N on Cl (2+, spin 1), N on Cl (4+), H on C (3+), Cl on C (3+), Cl on N (2+), the C vacancy (2−), interstitial C (2−), Zn on N (3−), C on Zn (4−), C on H (3−), C on Cl (3−), N on H (2−), Cl on N (2−) and Cl on N (4−) gave no usable energy, so a cheaper form may have been missed. A hole or an electron in a wide orbital that is made of a band's own states is taken to move with that band's edge from r²SCAN to HSE06. The formation energies above include that change, which is 0.41 eV for the Zn vacancy (+, spin 1/2), 0.41 eV for N on Cl (2+, spin 1) and 0.84 eV for Zn on N (3−)."]}, "run_times": {"this_property": ["Our DFT code, r²SCAN single point, 2 runs (70 atoms): 16 s (16 k-points) and 32 s (60 k-points) on 16 vCPUs (AMD EPYC).", "Our DFT code, r²SCAN single point with band energies, 3 runs (70 atoms, 16 k-points): from 22 s (bands at 17 k-points) to 91 s (bands at 68 k-points) on 16 vCPUs (AMD EPYC), summing to 2.5 min.", "Our DFT code, HSE06 single point with band energies (70 atoms, 8 k-points, bands at 2 k-points): 3.0 min on 32 vCPUs (Intel Xeon).", "Our DFT code, r²SCAN single point with band energies (70 atoms, 36 k-points, bands at 4 k-points): 28 s on 16 vCPUs (Intel Xeon).", "Our DFT code, r²SCAN DFPT Γ-point phonons, permittivity and Born charges with their ground state (70 atoms, 16 k-points, further k-points of its own for the field's response): 6.4 min on 16 vCPUs (Intel Xeon).", "pydefect, finite-size charge corrections, 615 runs: 1 to 6 s each on 4 vCPUs, summing to 24 min.", "Our DFT code, r²SCAN DFPT permittivity and Born charges with their ground state (70 atoms, 16 k-points, further k-points of its own for the field's response): 87 s on 16 vCPUs (Intel Xeon).", "Our DFT code, RPA@r²SCAN dielectric matrix at one q-point with its ground state (70 atoms, 2 k-points, 3,015 empty bands, 100 eV screening cutoff): 5.5 min on 16 vCPUs (Intel Xeon).", "Our DFT code, DD-RSH-CAM single point (70 atoms, 8 k-points): 1.9 min on 32 vCPUs (AMD EPYC).", "Our DFT code, DD-RSH-CAM's screened stand-in single point with band energies (70 atoms, 8 k-points, bands at 2 k-points): 3.3 min on 32 vCPUs (AMD EPYC).", "Its runs, timed or not, include those on the perfect crystal, and any on an element, but not those behind its hull of competing phases."]}}